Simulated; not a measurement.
{"series": "Permittivity and gap: rutile TiO₂, as a (hkl) film strained 50% of the way to the lattice of RhO₂", "what_changes": "the film's plane", "about": "These values are gathered from the members' own records, and the series may have further members that aren't given here. A pair of members is compared in the methods that have both. The methods disagree on it if two put it in opposite orders, each by more than any stated margin, and it's otherwise too close to tell if one is within that margin. Signs are counted likewise. A percentage is null where the mean size is within the margin. Agreement between methods doesn't show that they're right.", "quantities": [{"quantity": "1000 over the static permittivity normal to the film", "methods_and_checks": ["DFT in VASP at 0 K, in small ordered cells, from structures that the learned potential PET-MAD proposed. Each functional has its own relaxations. A ferroelectric cell's permittivity is that of one frozen domain. So a dopant or strain that makes it more polar can lower it here, and yet raise it at room temperature, by bringing the Curie point nearer. No such permittivity has a check against measurements. Of the checks against measurements that bear on such cells, r²SCAN+rVV10 passed 1 and missed 3, as the members' records say. Undoped rutile TiO₂ is much too soft here. Its permittivity in r²SCAN+rVV10 is about 270 along a and 440 along c, against a measured 90 and 167 at room temperature, and 115 and 251 at 4 K (Samara and Peercy). So it probably turns polar too readily with strain or dopants. In PBEsol even the stress-free crystal distorts, by its vibration at (½, ½, ¼), which the real one doesn't."], "members": [{"note": "Its own record lists a doubt.", "r²SCAN+rVV10": 3.3, "PBEsol": 1.8, "LDA": 4.1}, {"note": "By formal charges, its ions' shifts give a polarisation in µC/cm² of 10.4 in r²SCAN+rVV10, 21.6 in PBEsol and 0 in the LDA. Its own record lists a doubt.", "r²SCAN+rVV10": 2.8, "PBEsol": 5.0, "LDA": 2.8}, {"note": "Its own record lists a doubt.", "r²SCAN+rVV10": 2.9, "PBEsol": 1.3, "LDA": 3.8}, {"note": "By formal charges, its ions' shifts give a polarisation in µC/cm² of 0 in r²SCAN+rVV10, 19.8 in PBEsol and 1.6 in the LDA. Its own record lists a doubt.", "r²SCAN+rVV10": 3.3, "PBEsol": 3.4, "LDA": 2.2}, {"note": "Its own record lists a doubt.", "r²SCAN+rVV10": 3.3, "PBEsol": 2.6, "LDA": 3.1}]}, {"quantity": "1000 over the mean static permittivity", "methods_and_checks": ["DFT in VASP at 0 K, in small ordered cells, from structures that the learned potential PET-MAD proposed. Each functional has its own relaxations. A ferroelectric cell's permittivity is that of one frozen domain. So a dopant or strain that makes it more polar can lower it here, and yet raise it at room temperature, by bringing the Curie point nearer. No such permittivity has a check against measurements. Of the checks against measurements that bear on such cells, r²SCAN+rVV10 passed 1 and missed 3, as the members' records say. Undoped rutile TiO₂ is much too soft here. Its permittivity in r²SCAN+rVV10 is about 270 along a and 440 along c, against a measured 90 and 167 at room temperature, and 115 and 251 at 4 K (Samara and Peercy). So it probably turns polar too readily with strain or dopants. In PBEsol even the stress-free crystal distorts, by its vibration at (½, ½, ¼), which the real one doesn't."], "members": [{"note": "Its own record lists a doubt.", "r²SCAN+rVV10": 4.4, "PBEsol": 2.8, "LDA": 5.5}, {"note": "By formal charges, its ions' shifts give a polarisation in µC/cm² of 10.4 in r²SCAN+rVV10, 21.6 in PBEsol and 0 in the LDA. Its own record lists a doubt.", "r²SCAN+rVV10": 2.1, "PBEsol": 5.4, "LDA": 0.3}, {"note": "Its own record lists a doubt.", "r²SCAN+rVV10": 3.9, "PBEsol": 2.1, "LDA": 5.0}, {"note": "By formal charges, its ions' shifts give a polarisation in µC/cm² of 0 in r²SCAN+rVV10, 19.8 in PBEsol and 1.6 in the LDA. Its own record lists a doubt.", "r²SCAN+rVV10": 0.5, "PBEsol": 4.5, "LDA": 0.4}, {"note": "Its own record lists a doubt.", "r²SCAN+rVV10": 4.0, "PBEsol": 3.4, "LDA": 3.7}]}, {"quantity": "the permittivity between fields of ±1 MV/cm normal to the film", "methods_and_checks": ["DFT in VASP at 0 K, in small ordered cells, from structures that the learned potential PET-MAD proposed. Each functional has its own relaxations. Of the checks against measurements that bear on such cells, r²SCAN+rVV10 passed none and missed 1, as the members' records say."], "members": [{"note": "Its own record lists a doubt.", "r²SCAN+rVV10": 253.0, "PBEsol": 341.0, "LDA": 219.0}, {"note": "Its own record lists a doubt.", "r²SCAN+rVV10": 292.0, "PBEsol": 362.0, "LDA": 244.0}, {"note": "Its own record lists a doubt.", "r²SCAN+rVV10": 258.0, "PBEsol": 334.0, "LDA": 224.0}, {"note": "Its own record lists a doubt.", "r²SCAN+rVV10": 273.0, "PBEsol": 331.0, "LDA": 237.0}, {"note": "Its own record lists a doubt.", "r²SCAN+rVV10": 277.0, "PBEsol": 349.0, "LDA": 244.0}]}, {"quantity": "the gap, in eV", "methods_and_checks": ["DFT in VASP at 0 K, in small ordered cells, from structures that the learned potential PET-MAD proposed. Each functional has its own relaxations, but for the hybrids and any G₀W₀, which are on the r²SCAN+rVV10 structures. Of the checks against measurements that bear on such cells, HSE06 passed 1 and missed none, as the members' records say."], "members": [{"note": "Its own record lists a doubt.", "r²SCAN+rVV10": 2.22, "PBEsol": 1.85, "LDA": 1.84, "HSE06": 3.43, "dielectric-dependent hybrid": 3.01, "G₀W₀": 3.58}, {"note": "Its own record lists a doubt.", "r²SCAN+rVV10": 2.23, "PBEsol": 1.94, "LDA": 1.8, "HSE06": 3.42, "dielectric-dependent hybrid": 2.99, "G₀W₀": 3.6}, {"note": "Its own record lists a doubt.", "r²SCAN+rVV10": 2.22, "PBEsol": 1.87, "LDA": 1.85, "HSE06": 3.42, "dielectric-dependent hybrid": 3.02}, {"note": "Its own record lists a doubt.", "r²SCAN+rVV10": 2.18, "PBEsol": 1.93, "LDA": 1.8, "HSE06": 3.39, "dielectric-dependent hybrid": 2.96}, {"note": "Its own record lists a doubt.", "r²SCAN+rVV10": 2.22, "PBEsol": 1.88, "LDA": 1.84, "HSE06": 3.42, "dielectric-dependent hybrid": 3.02}]}]}